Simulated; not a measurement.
{"formula": "CaWO4", "space_group": "I4_1/a", "property": "relaxed structure and ground state", "method": {"name": "LAK", "program": "VASP 6.6.1", "in_general": "The crystal is relaxed with density functional theory in VASP, a plane-wave PAW code, using LAK, a meta-GGA functional, with spin. DFT starts from a learned potential's guess (PET-MAD or PET-OMat) where that lies near the starting structure, and from the starting structure too where the guess goes far. A few collinear magnetic orders are tried wherever a moment survives, and the relaxation keeps the starting symmetry unless such an order lowers it. All this is at 0 K, for perfectly ordered crystals, without zero-point energy, spin–orbit coupling, a Hubbard U or long-range dispersion forces. VASP gives the energies, forces and stresses, and our own optimiser moves the atoms and the cell, with the stress corrected for the finite cutoff."}, "structure": {"origin_choice": 2, "cell": {"a": 5.264, "c": 11.429}, "sites": [["Ca", "4a", 0, 0.25, 0.125], ["W", "4b", 0, 0.25, 0.625], ["O", "16f", 0.1515, 0.0077, 0.7105]], "relaxed_in": "LAK", "starting_structure": "a measured one from the Crystallography Open Database", "before_relaxation": {"space_group": "I4_1/a", "origin_choice": 2, "cell": {"a": 5.243, "c": 11.374}, "sites": [["Ca", "4a", 0, 0.25, 0.125], ["W", "4b", 0, 0.25, 0.625], ["O", "16f", 0.1488, 0.0038, 0.7159]]}}, "values": {"volume_Å3_per_atom": 13.2, "density_g_per_cm3": 6.04, "formation_energy_eV_per_atom": -2.97, "band_gap_eV": 4.76, "least_direct_gap_eV": 4.76, "magnetic_order": "none"}, "measured": ["Measured at an unlisted temperature: a = 5.243 Å and c = 11.374 Å (Hazen et al., Journal of Physics and Chemistry of Solids, 1985; COD 9009627). The relaxed volume is 1.3% larger. In the measured cell, the relaxed fractional coordinates put every atom within 0.07 Å of its measured place."], "notes_on_the_results": {"notes": ["Relaxed CaWO₄: space group I4_1/a, 12 atoms in the primitive cell, 13.20 Å³ per atom, 6.04 g/cm³", "Neighbours: Ca has 8 O (4 at 2.45 and 4 at 2.48 Å) [CaO₈ triangular dodecahedron]. W has 4 O at 1.79 Å [WO₄ tetrahedron, angles 107 to 114°]. O has 1 W at 1.79 Å and 2 Ca at 2.45 and 2.48 Å. The shortest Ca–W distance is 3.72 Å, Ca–Ca 3.88 Å and W–W 3.88 Å.", "Formation energy: −2.970 eV per atom, from fcc Ca (space group Fm-3m), bcc W (space group Im-3m) and O₂ molecules.", "Magnetism: no moments survive from a start with parallel spins.", "Band gap (LAK): 4.76 eV, direct, at Γ."]}, "run_times": {"this_calculation": ["VASP, LAK single point, 2 runs (12 atoms): 2.4 min (128 k-points) and 5.7 min (32 k-points, spin-polarised, light settings) on 4 vCPUs (AMD EPYC).", "The learned potential PET-OMat, finite-difference Hessian to precondition DFT's relaxation (12 atoms): 9 s on 4 vCPUs (AMD EPYC).", "VASP, LAK relaxation (12 atoms, 32 k-points, 4 steps): 4.2 min on 4 vCPUs (Intel Xeon).", "VASP, LAK single point with band energies (12 atoms, 75 k-points, bands at 83 k-points): 6.7 min on 4 vCPUs (AMD EPYC).", "Together these used 76 vCPU-minutes."]}}